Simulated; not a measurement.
{"formula": "Sr2AlNbO6", "space_group": "Fm-3m", "property": "point defect", "of": {"defect": "Nb on Al's site"}, "method": {"name": "DD-RSH-CAM supercell at one k-point, with the atoms held where r²SCAN left them after a search in PBEsol, and corrected for its size", "program": "VASP 6.6.1, with our DFT code for the band gap and the permittivities, and pydefect 0.10.1 for the correction"}, "notes": ["Each charge's spin was chosen at a k-point that splits degenerate levels, and in PBEsol unless another came close there, so a higher one may be the true one. Only the nearest neighbours are listed, so longer bonds may be left out.", "The remaining notes are on the crystal's structure and ground state.", "In a wide-gap oxide of Ti, V, Nb, Ta, Mo or W, the gap in r²SCAN is typically 0 to 15% below the measured edge of absorption, by our tests."], "caution": "Some of these results are doubtful; see the notes after them.", "structure": {"cell": {"a": 7.788}, "sites": [["Sr", "8c", 0.25, 0.25, 0.25], ["Al", "4a", 0, 0, 0], ["Nb", "4b", 0.5, 0.5, 0.5], ["O", "24e", 0.2455, 0, 0]], "relaxed_in": "r²SCAN", "starting_structure": "a calculated one from the Materials Cloud three-dimensional crystals database, as copied in the data set Massive Atomic Diversity"}, "values": {"host_band_gap_eV": 5.73, "stable_charges": null, "transition_levels": [{"charges": "+2/+1", "above_valence_band_eV": null, "below_conduction_band_eV": null}, {"charges": "+1/0", "above_valence_band_eV": null, "below_conduction_band_eV": null}, {"charges": "0/-1", "above_valence_band_eV": null, "below_conduction_band_eV": null}, {"charges": "-1/-3", "above_valence_band_eV": null, "below_conduction_band_eV": null}]}, "ground_state": {"method": "r²SCAN", "program": "our DFT code", "energy_above_hull_meV_per_atom": 0, "magnetic_order": "none"}, "notes_on_the_results": {"notes": ["Charges from +2 to −4 were calculated, in a supercell of 60 atoms whose images lie 9.5 Å apart. There, at one mean-value k-point, away from Γ, VASP relaxed 29 defect structures with PBEsol, and then, with r²SCAN, the best at each charge that the defect held. A relaxation stops, often at its first step in the second functional, once it is predicted to gain under 4 meV more in the first or 8 meV in the second, and that gain is counted. One that runs out of steps may have up to 50 meV left. The size correction (after Kumagai and Oba) uses a static permittivity of 26.", "VASP then ran DD-RSH-CAM on seven of the defect's structures and on the perfect cell, with the atoms held. Those are the states that were stable in r²SCAN or might become so, with any other spin that lay lowest in PBEsol but that neither of the two could hold, and the hybrid hasn't tested any other charge. The valence-band top is the perfect cell's highest level, moved by r²SCAN's step from its k-point to the true top, and the gap of 5.7 eV is DD-RSH-CAM's by our DFT code. DD-RSH-CAM's share of exact exchange falls from 100% at short range to 24% at long range, which is the inverse of the crystal's electronic permittivity, and is half way between at 0.3 Å. Where a band edge is made of d levels whose shell isn't full, DD-RSH-CAM's gap can be far too wide: by 1 to 3 eV in the monoxides from MnO to NiO (Liu et al., 2020, J. Phys.: Condens. Matter 32, 015502). In our tests it is 0.7 eV too wide in TiO₂, whose shell is empty, and in LiCoO₂, whose cobalt has no moment, it is 6.5 eV where HSE06 gives 4.2.", "The study in r²SCAN has these doubts. At a charge of −3, but for the move of the conduction-band bottom to HSE06's, electrons are bound hardly more deeply than in the perfect crystal, if at all, and may lie on the host. So that charge isn't counted. Whether a charge more negative than −1 is stable isn't known, since that turns on an energy that this method can't give. The hybrid ran only on its structures, so a level beside a charge of −3 isn't settled here either.", "As the Fermi level rises through the gap, the defect's charge seems to go from +2 to +1, then 0, then −1, then −3. (+2/+1) isn't settled, and came out 4.30 eV above the valence-band top and 1.43 eV below the conduction-band bottom. (+1/0) isn't settled, and came out 4.68 eV above the valence-band top and 1.05 eV below the conduction-band bottom. (0/−1) isn't settled, and came out 4.83 eV above the valence-band top and 0.90 eV below the conduction-band bottom. (−1/−3) isn't settled, and came out 5.07 eV above the valence-band top and 0.66 eV below the conduction-band bottom. It takes more than one electron at once, but there the charge −2 lies 0.08 eV higher, so near that a negative U isn't shown.", "Counting from the valence-band top, the study from r²SCAN's energies, in HSE06's gap of 4.5 eV, has (+2/+1) at 3.58 eV; (+1/0) at 3.79 eV; (0/−1) at 3.87 eV; (−1/−3) at 4.41 eV. That puts (+2/+1) 0.93 eV, (+1/0) 0.73 eV, (0/−1) 0.64 eV and (−1/−3) 0.11 eV below HSE06's conduction-band bottom. Not all of that study's levels are settled.", "At a charge of +2, it has 6 O at 1.96 Å, where Al had 6 O at 1.91 Å. At a charge of +1, with one unpaired electron and 67% of the atoms' spin on one Nb, it has 6 O at 1.97 to 2.00 Å, where Al had 6 O at 1.91 Å. At a charge of 0, with two unpaired electrons and 53% of the atoms' spin on one Nb, it has 6 O at 2.01 Å, where Al had 6 O at 1.91 Å. At a charge of −1, with three unpaired electrons and 43% of the atoms' spin on one Nb, it has 6 O at 2.02 Å, where Al had 6 O at 1.91 Å. At a charge of −3, with one unpaired electron and 67% of the atoms' spin on four Nb, it has 6 O at 2.02 Å, where Al had 6 O at 1.91 Å.", "At a charge of −3, DD-RSH-CAM leaves a force of 2.5 eV/Å, net of any in the perfect cell, on an atom, so that state might gain up to some tenths of an eV by relaxing.", "Where Nb has a partly filled d or f shell, its levels are less sure, since its structures and spins come from semilocal functionals, and a hybrid too can misplace such a shell. At a charge of −3 the host's own atoms have taken moments in the hybrid, which the runs without spin lack. That can make it far too stable, so these levels and energies can't be trusted."], "on_the_method": {"known_error": "This sort of defect wasn't checked systematically, but donors' levels deeper than 0.1 eV were 0.4 eV from measured ones on average, and anion vacancies' 0.2 eV."}}, "run_times": {"this_property": ["Our DFT code, r²SCAN DFPT permittivity and Born charges with their ground state (10 atoms, 4×4×4 k-mesh, further k-points of its own for the field's response): 11 s on 4 vCPUs (AMD EPYC).", "Our DFT code, RPA@r²SCAN dielectric matrix at one q-point with its ground state (10 atoms, 4 k-points, 1,060 empty bands, 150 eV screening cutoff): 9 s on 16 vCPUs (Intel Xeon).", "Our DFT code, DD-RSH-CAM single point (10 atoms, 4×4×4 k-mesh): 14 s on 16 vCPUs (Intel Xeon).", "Our DFT code, r²SCAN single point (10 atoms, 4×4×4 k-mesh): 4 s on 4 vCPUs (Intel Xeon 6975P-C).", "Our DFT code, HSE06 single point (10 atoms, 4×4×4 k-mesh): 8 s on 16 vCPUs (Intel Xeon).", "Our DFT code, r²SCAN single point with band energies (10 atoms, 6×6×6 k-mesh, bands at 4 k-points): 6 s on 4 vCPUs (Intel Xeon 6975P-C).", "Our DFT code, r²SCAN DFPT Γ-point phonons, permittivity and Born charges with their ground state (10 atoms, 4×4×4 k-mesh, further k-points of its own for the field's response): 24 s on 4 vCPUs (AMD EPYC).", "pydefect, finite-size charge corrections, 36 runs: 1 to 3 s each on 4 vCPUs (AMD EPYC), summing to 76 s.", "Its runs, timed or not, include those on the perfect crystal, and the semilocal search for the defect's structures."]}}